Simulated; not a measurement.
{"formula": "Fe4N", "space_group": "Pm-3m", "property": "surface energy and work function", "of": {"face": "(1 0 0)", "terminations": ["2 Fe, with Fe2N at 1.89 Å beneath it as cut", "Fe2N, with 2 Fe at 1.90 Å beneath it as cut"]}, "method": {"name": "r²SCAN on a slab", "program": "dft", "known_error": "In our r²SCAN tests on four faces of Fe and Ni, work functions were 0.25 to 1.0 eV too low, and Fe's mean surface energy matched measurement; other magnets' are untested."}, "notes": ["The slab was started in the crystal's magnetic order, and no other was tried at the face.", "The surface stress is rough: in our test on one face of a metal, it went from 0.8 to 1.9 N/m with the mesh and the thickness.", "The moments are sizes, for each element's outermost atoms, however deep those lie. Each is within a sphere whose radius is about 0.4 of its atom's shortest bond, so a change in that bond at the face changes the value by that alone.", "The cut breaks 55.7 Fe–Fe (2.68 Å) and 7.0 Fe–N (1.90 Å) bonds per nm², for the two new faces together.", "The slab's two sides differ, so its energy and stress are their means, and any pair of numbers is in the order of the terminations.", "The slab is bare and stoichiometric. A learned potential (PET-OMat) chose its cut and starting positions, from which r²SCAN relaxed it, with its middle held. A reconstruction may have been missed, and no other thickness was tried.", "The remaining notes are on the crystal's structure and ground state.", "r²SCAN can give a metal moments that are too large, or that the real one lacks, and can choose the wrong order."], "structure": {"cell": {"a": 3.791}, "sites": [["Fe", "1a", 0, 0, 0], ["Fe", "3c", 0, 0.5, 0.5], ["N", "1b", 0.5, 0.5, 0.5]], "relaxed_in": "r²SCAN", "starting_structure": "a calculated one from the Materials Project", "slab": {"atoms": 15, "thickness_A": 11.4, "surface_cell": {"a": 3.79, "b": 3.79, "gamma": 90.0}}}, "values": {"mean_surface_energy_J_per_m2": 1.9, "work_function_eV": [4.15, 4.2], "mean_tensile_surface_stress_averaged_over_directions_N_per_m": 1.0, "outer_atoms_move_out_from_slab_middle_A": [{"Fe": {"least": -0.26, "greatest": 0.11}}, {"Fe": -0.16, "N": 0.12}], "moment_within_spheres_of_topmost_atoms_μB": [{"Fe": 3.08}, {"Fe": 2.78}], "their_moment_within_spheres_in_the_crystal_μB": [{"Fe": {"least": 2.52, "greatest": 3.12}}, {"Fe": 2.52}]}, "ground_state": {"method": "r²SCAN", "program": "dft", "energy_above_hull_meV_per_atom": 21, "magnetic_order": "ferromagnetic"}, "run_times": {"this_property": ["The learned potential PET-OMat, first guess at the structure, which DFT may not use (5 atoms): 7 s on 4 vCPUs (AMD EPYC).", "The learned potential PET-OMat, screening and relaxations of candidate slabs, 3 runs (at most 96 atoms): from 27 s (1 face) to 2.0 min (7 faces) on 16 vCPUs, summing to 3.1 min.", "r²SCAN relaxation in a fixed cell, 5 runs (spin-polarised, cell with vacuum): from 17 s (15 atoms, 100 k-points, 5 steps) to 2.1 min (50 atoms, 28 k-points, 8 steps) on 16 vCPUs (AMD EPYC), summing to 5.3 min.", "r²SCAN single point, 7 runs (spin-polarised): from 25 s (15 atoms, 225 k-points, cell with vacuum) to 2.6 min (50 atoms, 66 k-points, cell with vacuum) on 16 vCPUs (AMD EPYC), summing to 8.9 min.", "r²SCAN single point, 3 runs (5 atoms, spin-polarised): from 32 s (4,050 k-points) to 75 s (4,125 k-points) on 4 vCPUs (AMD EPYC), summing to 3.0 min.", "Together these used 4.8 vCPU-hours.", "These runs were for 5 cuts of its faces together."]}}